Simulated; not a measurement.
{"formula": "Rb2MoO2F4", "space_group": "Ama2", "property": "refractive index and optical absorption", "method": {"name": "r²SCAN by independent particles, moved to HSE06's gap, without excitons, local fields, phonons or spin–orbit coupling", "program": "dft", "known_error": "In our tests on 54 crystals with direct gaps over 1.2 eV, it missed the refractive index measured below the gap by 3% on average, while Abbe numbers were about a quarter too high, and absorption near the edge was often only half the measured."}, "notes": ["The onsets share the error of HSE06's gap. In our tests on 35 oxides of early transition metals to which it gave over 4 eV, HSE06's gap was always wider than the measured one, mostly an edge of absorption, by 1.0 eV on average.", "Coordinates of k are in the reciprocal axes of the conventional cell.", "The remaining notes are on the crystal's structure and ground state.", "In a wide-gap oxide of Ti, V, Nb, Ta, Mo or W, the gap in r²SCAN is typically 0 to 15% below the measured edge of absorption, by our tests."], "caution": "Some of these results are doubtful; see the notes after them.", "values": {"refractive_index_at_long_wavelengths": 1.67, "electronic_permittivity": 2.78, "refractive_index_at_589_nm": 1.69, "refractive_index_at_589_nm_by_polarisation": {"along a": 1.79, "along b": 1.59, "along c": 1.7}, "birefringence_at_long_wavelengths": 0.186, "birefringence_at_589_nm": 0.206, "abbe_number": 38, "onset_of_direct_absorption_at_1_per_μm_eV": 5.24, "onset_above_band_gap_eV": 0.12, "onset_of_direct_absorption_at_10_per_μm_eV": 6.12, "direct_absorption_at_589_nm_per_μm": 0, "efficiency_of_an_ideal_solar_cell_0.5_μm_thick_by_direct_absorption_percent": 0.0}, "structure": {"cell": {"a": 7.06, "b": 14.106, "c": 6.044}, "sites": [["Rb", "4b", 0.25, 0.0475, 0], ["Rb", "4b", 0.25, 0.2282, 0.4877], ["Mo", "4b", 0.25, 0.385, 0.0106], ["O", "8c", 0.0619, 0.3839, 0.1918], ["F", "4b", 0.25, 0.018, 0.458], ["F", "4b", 0.25, 0.2475, 0.974], ["F", "8c", 0.0694, 0.378, 0.7449]], "relaxed_in": "r²SCAN", "starting_structure": "a calculated one from the Materials Project"}, "ground_state": {"method": "r²SCAN", "program": "dft", "energy_above_hull_meV_per_atom": 0, "magnetic_order": "none"}, "notes_on_the_results": {"notes": ["Every transition is moved up by 1.25 eV, which makes the least direct gap 5.16 eV, as in HSE06. The band gap in HSE06 is 5.12 eV, and without phonons nothing is absorbed between the two.", "The transition across r²SCAN's least direct gap, at the zone-boundary point k = (0, 1, 0), is forbidden or nearly so: its Kane energy 2|p|²/m is under 0.01 eV. The first transition at that point whose mean Kane energy is 1 eV or more lies 1.01 eV higher.", "Some polarisation reaches 1 per μm at 5.21 eV, but from 5.76 to 5.97 eV none does, and only at 6.09 eV do they all. By axis, it is first reached at 5.21 eV along a, 5.26 eV along b and 6.09 eV along c. In between, the strongest absorption falls back to 0.00 per μm, at 5.86 eV.", "Up to 12 eV, the mean ε₂, smoothed by 0.1 eV, has 6 peaks, of which the lowest in energy and the most prominent are 4.9 at 6.3 eV, 3.2 at 7.7 eV, 1.8 at 10.0 eV and 4.7 at 11.1 eV.", "A weaker band lies below the main absorption, and the onset at 1 per μm may be either's."]}, "run_times": {"this_property": ["HSE06 single point with band energies (18 atoms, 3×3×3 k-mesh, bands at 5 k-points): 16 s on 16 vCPUs (AMD EPYC).", "r²SCAN single point with independent-particle optics (18 atoms, 72 k-points, 36-point k-mesh for the optics, 144 bands, k·p interpolation between the k-points): 47 s on 4 vCPUs (AMD EPYC).", "r²SCAN single point with independent-particle optics (18 atoms, 72 k-points, 1 k-point for the optics, 44 empty bands): 45 s on 4 vCPUs (Intel Xeon).", "Together these used 10 vCPU-minutes."]}}